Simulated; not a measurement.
{"subject": "Zn₂SnO₄ with In on 6.25% of the Zn sites (1.5×10²¹ cm⁻³)", "series": ["Dopants on 6.25% of the Zn sites of Zn₂SnO₄ (1.5×10²¹ cm⁻³)", "In on Zn in Zn₂SnO₄"], "host": {"name": "Zn₂SnO₄", "space_group": "P4_122", "conventional_vectors_ang": {"a": [6.133, 0.0, 0.0], "b": [0.0, 6.133, 0.0], "c": [0.0, 0.0, 8.615]}, "about": "Its lattice was relaxed beforehand in our DFT code, with r²SCAN. It's an inverse spinel with its octahedral Zn and Sn ordered.", "conduction_edge_at": "Γ", "valence_edge_at": "0.56 of the way from Γ to Z"}, "cell": {"about": "One neutral dopant in a periodic cell with the undoped lattice, so the dopants form an ordered array, all of them substitutional, with no pairs, clusters or compensating defects. It doesn't show whether so much can be dissolved, or how much of it would be active in a real sample. In particular, one neutral dopant can't form a negative DX centre by taking another's electron.", "formula": "Zn15Sn8O32In", "nearest_dopants_apart_ang": 8.7, "vectors_ang": [[6.133, 6.133, 0.0], [-6.133, 6.133, 0.0], [0.0, 6.133, 8.615]]}, "structure": {"method": "r²SCAN in VASP 6.6.1 (our patched build), on a k-mesh of 3×3×3, through Γ, with our own optimiser. PBEsol first relaxed 12 starts with no symmetry in a cell of 56 atoms: the dopant on each of the 2 distinct sites, and on the best one or two, with its neighbours moved out or in, with a bond broken in either of two ways, and shaken. r²SCAN then relaxed the lowest few there, each with the symmetry that it nearly had, and the best once more with no symmetry and a bond stretched. A form with less symmetry is taken only if it's lower by about 0.03 eV. In r²SCAN, a dopant whose valence differs from the replaced atom's began with a moment, and unless one is given lost it, or was lower without it. A hybrid's own relaxation, which wasn't run, might trap a carrier that this leaves free.", "site": "Zn 4a, beside 6 O", "point_group": "2", "keeps_the_site's_symmetry": true, "dopant's_move_ang": 0.0, "bonds_ang": ["O 2.115", "O 2.115", "O 2.154", "O 2.154", "O 2.213", "O 2.213"], "the_replaced_atom's_bonds_ang": ["O 2.049", "O 2.049", "O 2.109", "O 2.109", "O 2.211", "O 2.211"], "atoms_near_the_dopant_ang": ["In 0.000 0.000 0.000", "O -1.619 -1.360 0.067", "O 1.619 -1.360 -0.067", "O 0.081 0.177 -2.145", "O -0.081 0.177 2.145", "O 1.592 1.534 -0.096", "O -1.592 1.534 0.096", "Zn -1.452 -1.394 2.212", "Zn 1.452 -1.394 -2.212", "Sn 3.129 0.036 -0.018", "Sn -3.129 0.036 0.018", "Sn -1.469 1.699 2.196", "Sn 1.469 1.699 -2.196", "Zn -1.554 -2.970 -1.104", "Zn 1.554 -2.970 1.104", "O -2.936 0.186 2.082", "O 2.936 0.186 -2.082", "Zn 1.585 0.180 3.247", "Zn -1.585 0.180 -3.247", "O -0.072 -2.921 2.202", "O 0.072 -2.921 -2.202", "Zn -1.549 3.192 -1.096", "Zn 1.550 3.192 1.096", "O 3.207 0.193 2.056", "O -3.207 0.193 -2.056", "O -0.064 3.169 2.216", "O 0.064 3.169 -2.215"], "other_forms": [{"energy_over_it_eV": 0.04, "site": "Zn 4c, beside 4 O", "point_group": "2", "keeps_the_site's_symmetry": true, "dopant's_move_ang": 0.0, "bonds_ang": ["O 2.051", "O 2.051", "O 2.079", "O 2.079"]}], "notes": ["Another site or form lies close, and the other methods might prefer it."]}, "lattice_strain": {"method": "r²SCAN in VASP 6.6.1 (our patched build): the doped cell's stress, less the undoped cell's and corrected for the plane waves' cutoff and the forces left on its atoms, over the host's stiffness. This is the strain that would free the cell, to first order, averaged over the dopant's orientations. It includes the free carriers' own effect. The bands below are at the undoped lattice, and the gap's further change is the undoped host's under this strain, in r²SCAN.", "known_error": "Against measured lattices, for 17 dopants in Si, Ge, diamond, GaAs, GaSb and two oxides, the median error in the strain over the dopants' density was 0.25 Å³, or 9%, with every sign right, which passed our check. In those oxides, Nb's in SrTiO₃ was 1% too large, and Sn's in In₂O₃ 37% too small. It has no layered host.", "mean_linear_strain_percent": 0.606, "by_axis_percent": {"across c": 0.582, "along c": 0.654}, "linear_strain_over_the_dopants'_density_ang3": 3.92, "gap's_further_change_eV": -0.077}, "bands": {"method": "Each method is a self-consistent run in VASP 6.6.1 (our patched build) on the structure above, with a Gaussian smearing of 0.08 eV and no spin–orbit coupling. Our own script unfolds its orbitals by projecting them on the host's Bloch states. A doped cell's band edge is where most of the weight of the host's edge state has gone, so the dopant's own states may lie in the gap beyond it. Where the dopant splits degenerate states, an edge or valley is the mean of those that fold onto one k-point of the cell. Changes are from the same cell with no dopant, and an edge's own shift is against the mean potential at the cores of the host's atoms beyond the dopant's neighbours. A share on an atom is that of the weight within all the atoms' spheres. Carriers count as free where over half of their orbital (or 35%, if that gives a whole number of them) lies on the host's few states nearest the edge, or nearly all on its nearest dozen, and the edge itself holds some. Two filled orbitals that share one such state evenly count as one. The plane waves reach 430 eV, with the PAW files In_d_GW, O_GW, Sn_d and Zn_GW. The undoped host's Fermi surface for that many carriers comes from fine k-meshes of its primitive cell, in the same method, at 0 K, and gives the rigid bands' values. The unfolded band's shift and slope at one pair of k-points then give the values with the dopant, and those with the same carriers in a uniform background in its place. Those points lie away from the array's Bragg planes, on HSE06's surface for the nearest of 0.5, 1, 2 or 3 carriers in the cell. An ordered array also slows an orbital just by mixing in the host's states that it folds nearby, as a random alloy wouldn't. So the slope is divided by that which the same mixture of up to 14 of the nearest would have in the rigid bands. The Fermi level and the edges keep the array's repulsion between those states, except among nearly level ones, whose mean is taken. The optical mass is ne²/ε₀ωp², with ωp unscreened, so a measured plasma edge lies lower by about √ε∞. It has no enhancement by phonons. None of these functionals has the carriers' dynamical screening, which narrows a real doped crystal's gap, and only the hybrid has part of their exchange. The absorption edge is the lowest vertical transition that the carriers don't block, whether or not it's allowed, with no excitons or band tails. The band that holds no carriers is taken to shift as its edge does. The array folds host states near the conduction edge onto each other, and the dopant's self-consistent potential mixes them. The scattering potential is the root-mean-square matrix element between those that first become nearly level, about 1.69 eV from the edge and 0.81 Å⁻¹ apart, times the cell's volume. Where a second band is nearly level at the same wavevector, the mean includes the element with it too, which may be zero by symmetry. In the Born approximation the rate of scattering between them goes as its square. It isn't a mobility, and says nothing of scattering between other states. It's left out where the dopant mixes them strongly with further levels.", "known_error": "The masses missed our check against measured plasma energies: for 10 pairs of host and dopant, HSE06's median error was 32%, and the meta-GGAs' 19 to 34%. In HSE06, Mo in In₂O₃ got no mass, and counts as a miss. P in Ge was within 1%, Sn in In₂O₃ about 10% too light, C in GaAs 45% too heavy, and Nb in SrTiO₃ 65% too light. Two labs' masses for Al in ZnO themselves differ by a factor of 1.8. The rise of the absorption edge, or of the Fermi level over the valence edge, missed our check: for 10 donors in oxides and GaN, HSE06's was always above the measured one, by a median of 0.24 eV, or 82%, and the meta-GGAs' by 0.23 to 0.29 eV. It had the right order in 39 of the 41 pairs of one lab's samples that differ by over 0.05 eV. The gap's narrowing by carriers missed our check: for Si in β-Ga₂O₃ and Zn in GaAs, HSE06 gave only about 12% of that inferred from measurements, and the meta-GGAs about 5%. In our tests on F in ZnO and Al in Si, a cutoff of 620 eV with finer grids moved the meta-GGAs' change of gap, Fermi level and mass by at most 1%. For Al in 54 atoms of Si, a finer k-mesh moved HSE06's by 3%, 1% and under 1%. The array's shape matters. For 147 dopants in two shapes of cell, scaled to one concentration, r²SCAN's change of gap differed by a median of 0.012 eV (28% of it), and for one in ten by over 0.04 eV, or more than its own size. Between two shapes of cell, for 120 donors and acceptors in r²SCAN, the dopant's effect on the Fermi level differed by a median of 0.006 eV (2% of its depth), and for one in ten by over 0.04 eV (9%). Its effect on the mass differed by under 4% of the mass for nine in ten. ", "HSE06, a screened hybrid": {"k_mesh": "2×2×2, shifted off Γ", "spin": "It was run without spin.", "outcome": "Each dopant gives 1 free electron to the host's conduction band, or 1.5×10²¹ cm⁻³.", "undoped_gap_eV": 3.226, "gap_change_eV": -0.204, "conduction_edge": {"shift_eV": -0.273, "weight_kept_percent": 99, "on_the_dopant_percent": 3.3}, "valence_edge": {"shift_eV": -0.068, "weight_kept_percent": 96, "on_the_dopant_percent": 0.3, "split_between": [{"shift_eV": -0.224, "weight_percent": 15}, {"shift_eV": -0.05, "weight_percent": 51}, {"shift_eV": 0.007, "weight_percent": 27}]}, "free_electrons": {"with_the_dopant": {"fermi_level_above_the_conduction_edge_eV": 1.435, "fermi_level_above_the_valence_edge_eV": 4.457, "absorption_edge's_rise_eV": 1.229, "optical_mass_in_electron_masses": 0.437, "unscreened_plasma_energy_eV": 2.21}, "undoped_in_a_uniform_background": {"gap_change_eV": -0.165, "fermi_level_above_the_conduction_edge_eV": 1.439, "absorption_edge's_rise_eV": 1.273, "optical_mass_in_electron_masses": 0.436, "unscreened_plasma_energy_eV": 2.21}, "undoped_with_rigid_bands": {"fermi_level_above_the_conduction_edge_eV": 1.385, "absorption_edge's_rise_eV": 1.383, "optical_mass_in_electron_masses": 0.45, "optical_mass_by_axis": {"across c": 0.456, "along c": 0.439}, "unscreened_plasma_energy_eV": 2.17, "states_at_the_fermi_level_per_eV_cm3": 2.2e+21}}, "band_at_the_fermi_surface": {"slope_over_the_undoped_band's": 1.03, "with_only_the_seven_nearest_put_down_to_the_array": 1.03, "with_the_array's_own_slowing": 1.02, "weight_kept_percent": 99, "on_the_dopant_percent": 3.1, "mostly_in_its_shell": "s", "on_the_replaced_atom_when_undoped_percent": 1.1}, "scattering_potential_for_electrons_eV_ang3": 43.0}, "r²SCAN, a meta-GGA": {"k_mesh": "4×4×4, shifted off Γ", "spin": "It was run without spin.", "outcome": "Each dopant gives 1 free electron to the host's conduction band, or 1.5×10²¹ cm⁻³.", "undoped_gap_eV": 2.006, "gap_change_eV": -0.058, "conduction_edge": {"shift_eV": -0.125, "weight_kept_percent": 99, "on_the_dopant_percent": 3.9}, "valence_edge": {"shift_eV": -0.066, "weight_kept_percent": 95, "on_the_dopant_percent": 0.2, "split_between": [{"shift_eV": -0.237, "weight_percent": 13}, {"shift_eV": -0.051, "weight_percent": 47}, {"shift_eV": 0.006, "weight_percent": 31}]}, "free_electrons": {"with_the_dopant": {"fermi_level_above_the_conduction_edge_eV": 1.386, "fermi_level_above_the_valence_edge_eV": 3.333, "absorption_edge's_rise_eV": 1.32, "optical_mass_in_electron_masses": 0.466, "unscreened_plasma_energy_eV": 2.14}, "undoped_in_a_uniform_background": {"gap_change_eV": -0.021, "fermi_level_above_the_conduction_edge_eV": 1.388, "absorption_edge's_rise_eV": 1.361, "optical_mass_in_electron_masses": 0.465, "unscreened_plasma_energy_eV": 2.14}, "undoped_with_rigid_bands": {"fermi_level_above_the_conduction_edge_eV": 1.38, "absorption_edge's_rise_eV": 1.374, "optical_mass_in_electron_masses": 0.467, "optical_mass_by_axis": {"across c": 0.473, "along c": 0.455}, "unscreened_plasma_energy_eV": 2.13, "states_at_the_fermi_level_per_eV_cm3": 2.2e+21}, "rigid_bands'_change_with_spin_orbit_coupling": {"fermi_level's_depth_eV": 0.0, "optical_mass_percent": 0}}, "band_at_the_fermi_surface": {"slope_over_the_undoped_band's": 1.0, "with_only_the_seven_nearest_put_down_to_the_array": 1.0, "with_the_array's_own_slowing": 1.0, "weight_kept_percent": 99, "on_the_dopant_percent": 3.5, "mostly_in_its_shell": "s", "on_the_replaced_atom_when_undoped_percent": 1.1}, "scattering_potential_for_electrons_eV_ang3": 35.0}, "TASK, a meta-GGA made for band gaps": {"k_mesh": "4×4×4, shifted off Γ", "spin": "It was run without spin.", "outcome": "Each dopant gives 1 free electron to the host's conduction band, or 1.5×10²¹ cm⁻³.", "undoped_gap_eV": 2.892, "gap_change_eV": -0.101, "conduction_edge": {"shift_eV": -0.173, "weight_kept_percent": 99, "on_the_dopant_percent": 3.1}, "valence_edge": {"shift_eV": -0.072, "weight_kept_percent": 95, "on_the_dopant_percent": 0.1, "split_between": [{"shift_eV": -0.249, "weight_percent": 12}, {"shift_eV": -0.061, "weight_percent": 46}, {"shift_eV": 0.0, "weight_percent": 33}]}, "free_electrons": {"with_the_dopant": {"fermi_level_above_the_conduction_edge_eV": 1.296, "fermi_level_above_the_valence_edge_eV": 4.086, "absorption_edge's_rise_eV": 1.186, "optical_mass_in_electron_masses": 0.478, "unscreened_plasma_energy_eV": 2.11}, "undoped_in_a_uniform_background": {"gap_change_eV": -0.055, "fermi_level_above_the_conduction_edge_eV": 1.301, "absorption_edge's_rise_eV": 1.237, "optical_mass_in_electron_masses": 0.477, "unscreened_plasma_energy_eV": 2.11}, "undoped_with_rigid_bands": {"fermi_level_above_the_conduction_edge_eV": 1.286, "absorption_edge's_rise_eV": 1.278, "optical_mass_in_electron_masses": 0.483, "optical_mass_by_axis": {"across c": 0.489, "along c": 0.472}, "unscreened_plasma_energy_eV": 2.1, "states_at_the_fermi_level_per_eV_cm3": 2.3e+21}}, "band_at_the_fermi_surface": {"slope_over_the_undoped_band's": 1.01, "with_only_the_seven_nearest_put_down_to_the_array": 1.01, "with_the_array's_own_slowing": 1.0, "weight_kept_percent": 99, "on_the_dopant_percent": 2.8, "mostly_in_its_shell": "s", "on_the_replaced_atom_when_undoped_percent": 0.9}, "scattering_potential_for_electrons_eV_ang3": 41.0}, "LAK, a meta-GGA made for gaps and bonding": {"k_mesh": "4×4×4, shifted off Γ", "spin": "It was run without spin.", "outcome": "Each dopant gives 1 free electron to the host's conduction band, or 1.5×10²¹ cm⁻³.", "undoped_gap_eV": 2.263, "gap_change_eV": -0.049, "conduction_edge": {"shift_eV": -0.115, "weight_kept_percent": 99, "on_the_dopant_percent": 3.7}, "valence_edge": {"shift_eV": -0.066, "weight_kept_percent": 95, "on_the_dopant_percent": 0.2, "split_between": [{"shift_eV": -0.238, "weight_percent": 13}, {"shift_eV": -0.053, "weight_percent": 47}, {"shift_eV": 0.007, "weight_percent": 32}]}, "free_electrons": {"with_the_dopant": {"fermi_level_above_the_conduction_edge_eV": 1.363, "fermi_level_above_the_valence_edge_eV": 3.578, "absorption_edge's_rise_eV": 1.308, "optical_mass_in_electron_masses": 0.462, "unscreened_plasma_energy_eV": 2.15}, "undoped_in_a_uniform_background": {"gap_change_eV": -0.008, "fermi_level_above_the_conduction_edge_eV": 1.366, "absorption_edge's_rise_eV": 1.351, "optical_mass_in_electron_masses": 0.461, "unscreened_plasma_energy_eV": 2.15}, "undoped_with_rigid_bands": {"fermi_level_above_the_conduction_edge_eV": 1.361, "absorption_edge's_rise_eV": 1.355, "optical_mass_in_electron_masses": 0.463, "optical_mass_by_axis": {"across c": 0.469, "along c": 0.45}, "unscreened_plasma_energy_eV": 2.14, "states_at_the_fermi_level_per_eV_cm3": 2.2e+21}}, "band_at_the_fermi_surface": {"slope_over_the_undoped_band's": 1.0, "with_only_the_seven_nearest_put_down_to_the_array": 1.0, "with_the_array's_own_slowing": 0.99, "weight_kept_percent": 99, "on_the_dopant_percent": 3.4, "mostly_in_its_shell": "s", "on_the_replaced_atom_when_undoped_percent": 1.1}, "scattering_potential_for_electrons_eV_ang3": 36.0}, "agreement": "The methods agree on the number of free carriers. At the undoped lattice the gap narrows in HSE06, r²SCAN, TASK and LAK. Against the rigid bands', the optical mass changes by no more than 8% in HSE06, r²SCAN, TASK and LAK."}, "run_times": ["PBEsol relaxation of a doped cell in VASP, 12 runs (56 atoms): 205 to 1,040 s each on 8 vCPUs (AMD EPYC).", "r²SCAN relaxation of a doped cell in VASP, 3 runs (56 atoms): 1,565 to 2,497 s each on 32 vCPUs (Intel Xeon).", "r²SCAN bands of the doped cell in VASP (56 atoms): 874 s on 32 vCPUs (Intel Xeon).", "r²SCAN stress of the doped cell in VASP (56 atoms): 660 s on 32 vCPUs (Intel Xeon).", "r²SCAN stress of the undoped cell in VASP (56 atoms): 788 s on 32 vCPUs (AMD EPYC).", "r²SCAN bands of the undoped cell in VASP (56 atoms): 653 s on 32 vCPUs (AMD EPYC).", "r²SCAN bands of the undoped cell with carriers in a uniform background in VASP (56 atoms): 586 s on 32 vCPUs (Intel Xeon).", "TASK bands of the doped cell in VASP (56 atoms): 964 s on 32 vCPUs (AMD EPYC).", "TASK bands of the undoped cell in VASP (56 atoms): 487 s on 32 vCPUs (AMD EPYC).", "TASK bands of the undoped cell with carriers in a uniform background in VASP (56 atoms): 807 s on 32 vCPUs (Intel Xeon).", "LAK bands of the doped cell in VASP (56 atoms): 899 s on 32 vCPUs (Intel Xeon).", "LAK bands of the undoped cell in VASP (56 atoms): 460 s on 32 vCPUs (AMD EPYC).", "LAK bands of the undoped cell with carriers in a uniform background in VASP (56 atoms): 578 s on 32 vCPUs (Intel Xeon).", "HSE06 bands of the doped cell in VASP (56 atoms): 5,735 s on 32 vCPUs (AMD EPYC).", "HSE06 bands of the undoped cell in VASP (56 atoms): 4,533 s on 32 vCPUs (AMD EPYC).", "HSE06 bands of the undoped cell with carriers in a uniform background in VASP (56 atoms): 3,535 s on 32 vCPUs (Intel Xeon)."]}